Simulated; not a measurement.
{"formula": "CaZn3O4", "space_group": "Cm", "property": "point defect", "of": {"defect": "La on Ca's site"}, "method": {"name": "r²SCAN supercell at one k-point, searched from several starting structures in PBEsol, relaxed in VASP, given its energies by single points in our DFT code, corrected for its size, and set against HSE06's band edges", "program": "VASP 6.6.1 for the supercells' structures, with our DFT code for their energies, our DFT code for the band edges and the permittivity, and pydefect 0.10.1 for the correction", "known_error": "Twenty donors' levels were 0.15 eV from measured ones on average, but the seven deeper than 0.1 eV were 0.4 off and the worst 1.4; formation energies were 0.5 eV off for Schottky and Frenkel pairs, nearly all in halides, and a like calculation of neutral oxygen vacancies was 0.8 eV off. All those tests but the oxygen vacancies' had VASP's energies for the supercells, and not our DFT code's. The cells weren't relaxed again in our DFT code, which would usually change the energies only slightly."}, "notes": ["Charges from +1 to −1 were calculated, in a supercell of 72 atoms whose images lie 10.1 Å apart. There, at one mean-value k-point, away from Γ, VASP relaxed ten defect structures with PBEsol, and then, with r²SCAN, the best at each charge that the defect held. A relaxation stops, often at its first step in the second functional, once it is predicted to gain under 4 meV more in the first or 8 meV in the second, and that gain is counted. One that runs out of steps may have up to 50 meV left. The size correction (after Kumagai and Oba) uses a static permittivity of 8.8 to 9.5 by axis.", "The remaining notes are on the crystal's structure and ground state.", "The gap of an oxide of Zn, Cd, In or tetravalent Sn in r²SCAN is often half the real one."], "caution": "Some of these results are doubtful; see the notes after them.", "structure": {"cell": {"a": 12.103, "b": 3.374, "c": 5.784, "beta": 117.89}, "sites": [["Ca", "2a", 0, 0, 0], ["Zn", "2a", 0.2402, 0, 0.8913], ["Zn", "2a", 0.5006, 0, 0.4877], ["Zn", "2a", 0.7557, 0, 0.4133], ["O", "2a", 0.0552, 0, 0.6887], ["O", "2a", 0.3087, 0, 0.2922], ["O", "2a", 0.5742, 0, 0.2545], ["O", "2a", 0.7935, 0, 0.7895]], "relaxed_in": "r²SCAN", "starting_structure": "a calculated one from the Alexandria database"}, "values": {"host_band_gap_eV": 3.02, "stable_charges": [1, 0], "further_charges_may_be_stable": true, "transition_levels": [{"charges": "+1/0", "above_valence_band_eV": 2.98, "below_conduction_band_eV": 0.04, "kind": "shallow donor"}], "formation_energy_with_fermi_level_at_valence_band_top_eV": {"+1": -2.13, "0": 0.85}, "formation_energy_with_fermi_level_in_mid_gap_eV": -0.62, "growth_for_these_energies": {"favours_the_defect": "most", "chemical_potentials_from_elements_at_0_K_eV": {"La": -4.3, "Ca": -3.17}, "in_equilibrium_with": ["the phases into which the crystal would decompose, in its place", "elemental Zn", "solid CaO from the Materials Project", "solid ZnO from the Materials Project", "solid La₂O₃ from the Materials Project"]}}, "ground_state": {"method": "r²SCAN", "program": "our DFT code", "energy_above_hull_meV_per_atom": 100, "magnetic_order": "none"}, "notes_on_the_results": {"notes": ["Aligned by the mean electrostatic potential, HSE06's valence-band top lies 0.85 eV below r²SCAN's, and its conduction-band bottom 0.36 eV above r²SCAN's, whose gap is 1.81 eV with the supercell's settings. Unless it is said below, a deep level stays put while those edges move, so its depth changes by that edge's shift.", "The formation energies and levels are from single points in our DFT code with r²SCAN, at the same k-point, on the structures that VASP relaxed: the perfect cell's and the defect's at a charge of +1. The elements' energies are our DFT code's too, as the chemical potentials are. The structures, the spins, the orbitals that decide which states count and the band masses are VASP's. So are r²SCAN's own gap and band edges above.", "The level (+1/0) is shallow: no deeper state of its electron was found by a search that began in PBEsol, and a hydrogen-like model with a calculated band mass of 0.26 free-electron masses binds it by roughly 0.043 eV.", "At a charge of +1, it has 4 O at 2.21 to 2.29 Å, where Ca had 4 O at 2.14 to 2.21 Å.", "These energies put the crystal 100 meV per atom above its competing phases of other formulas, so it is taken as level with them, which narrows the chemical potentials' range or fixes them.", "Where La has a partly filled d or f shell, its levels are less sure, since r²SCAN misplaces such a shell. At a charge of −1 the extra electrons spread widely from each of the search's usual starting structures that settled in PBEsol, whose conduction band lies too low. So four distorted starting structures were relaxed again at a k-point where that band lies 0.95 eV higher. None gave a settled structure with those electrons localised in the gap. A DX centre isn't ruled out.", "O₂ is taken as no richer than at 1000 K and 1 bar, and all else is at 0 K. With the Fermi level less than 2.13 eV above the valence-band top its energy is below zero, so it would form until it had pushed the Fermi level back. No growth is in equilibrium with so unstable a crystal. Its own atoms' chemical potentials are on average 0.10 eV higher than those that are used, and one element's may be many times that, which would shift the formation energies, but not the levels.", "Only the nearest neighbours are listed, so longer bonds may be left out. HSE06 often makes so wide a gap too narrow, by a few tenths of an eV or, in the widest, by over 2 eV, so levels may lie further from one edge or both than is given, and one just inside the true gap may be missed. The edges' error also passes into the formation energies of charged states, and of those with a shallow or localised carrier.", "The remaining notes are on the crystal's structure and ground state.", "Learned potentials relaxed some other structures of this formula and put them higher, and DFT didn't calculate them, so one may still be lower."]}, "run_times": {"this_property": ["Our DFT code, r²SCAN single point (8 atoms, 96 k-points): 8 s on 4 vCPUs (AMD EPYC).", "Our DFT code, HSE06 single point with band energies (8 atoms, 108 k-points, bands at 1 k-point): 39 s on 16 vCPUs (AMD EPYC).", "Our DFT code, r²SCAN single point with band energies (8 atoms, 225 k-points, bands at 4 k-points): 11 s on 4 vCPUs (AMD EPYC).", "Our DFT code, r²SCAN DFPT Γ-point phonons, permittivity and Born charges with their ground state (8 atoms, 135 k-points, further k-points of its own for the field's response): 37 s on 16 vCPUs (AMD EPYC).", "pydefect, finite-size charge corrections, 9 runs: 2 to 3 s each on 4 vCPUs (Intel Xeon), summing to 20 s.", "Our DFT code, r²SCAN single point, 2 runs (72 atoms, 1 k-point): 30 s (charged cell) and 34 s on 4 vCPUs (Intel Xeon).", "Its runs, timed or not, include those on the perfect crystal, and any on an element, but not those behind its hull of competing phases."]}}